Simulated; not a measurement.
{"material": "amorphous SiO₂/largely crystalline HfO₂ with an oxide layer of Nd", "family": "dipole layers between amorphous silica and largely crystalline hafnia", "design": {"dopant": "Nd", "codopant": null, "share": 50}, "added_cations_1e14_per_cm2": {"Nd": 7.26}, "method": "Learned potentials made this structure. NEP89 quenched the two films, and PET-MAD relaxed them, and then, with every mass set to 25 u, melted the middle of the stack at 5000 K, held it at 3200 K for 4.5 ps, cooled it to 1400 K in 9 ps and then to 100 K, and relaxed it. r²SCAN in our DFT code at 500 eV (PAW, Γ point, dipole correction) then relaxed it for up to 12 steps, towards 0.12 eV/Å. Atoms tagged 0 stayed where the potentials put them, and those tagged 2 moved as one body. The undoped stacks' and crystalline oxides' values were calculated beforehand in our DFT code, with the same PAW files. A threshold shift is the vacuum step of a blank, which is the same stack with a layer of HfO₂, less this stack's. The learned potential is poor for open 4f shells, so it melted La in place of Nd, and only the DFT relaxation tells the two apart. There Nd is trivalent, with its 4f electrons held in the core, so their levels are left out of the gap.", "check_against_measurements": "This method missed its check: for six elements, differences between mean shifts were 0.32 V off, where 0.25 was allowed and predicting no change gives 0.44. That supports a large change's direction, and not its size. The other quantities are unchecked. No measured shift was compared for Nd.", "limits": "There is no silicon channel, gate metal or fixed charge, and the layer was put at the interface by hand. The potentials have no explicit long-range electrostatics. PET-MAD's energies favour large dipoles more than r²SCAN's do, so it probably exaggerates differences between layers. The slab's free faces can set its gap. The melt's height is fixed by an assumed volume for each oxide, which the added thickness mostly repeats.", "note": "This is one small glass. Its step scatters from glass to glass by 0.6 to 1.2 V, depending on the layer, so only the mean of many is a prediction. A state's shares are as our DFT code divides it among the atoms, and another division would give other shares.", "caution": "Some of these results are doubtful; see the notes after them.", "zero_of_the_shifts": "The blank only adds HfO₂ to HfO₂, which should shift nothing, yet its vacuum step lies 0.26 ± 0.05 V from that of the stack with no layer, for an unknown cause. So the zero of these shifts is unsure by about that much, and those from the blank were mostly more negative than the measured ones.", "threshold_shift_of_all_cells_V": {"mean": -0.508, "standard_error": 0.069, "cells": 127, "mean_from_the_stack_with_no_layer": -0.242}, "r2SCAN": {"vacuum_step_hafnia_less_silica_eV": -0.813, "slab_gap_eV": 4.024, "highest_filled_state_shares": {"O": 0.95, "Si": 0.01, "Hf": 0.03, "Nd": 0.02}, "lowest_empty_state_shares": {"O": 0.5, "Si": 0.04, "Hf": 0.04, "Nd": 0.42}, "threshold_shift_V": 0.065, "largest_force_left_eV_per_angstrom": 0.88, "dopants": {"Nd": {"effective_coordination_number": 5.57, "oxygen_bond_angstrom": 2.415, "share_of_its_oxygens_on_Si": 0.37, "share_of_its_oxygens_on_Hf": 0.57}}, "Si_O_Si_bridges": 43, "oxygens_on_one_Si": 10, "O_O_bonds": 0}, "structure_from_the_learned_potentials": {"cell_angstrom": [10.5, 10.5, 29.0], "elements": "O Si Si O Si Si O O O O O O O O Si Si O Si O O Si O Si O O O O O O O O O Si Si Si Si O Si O O O O O O O O O Si Si Si O O Si O Si Si Si O O Si O Si O O O O O O O O Si O O O O Hf O Hf Hf O O Hf O O Hf O O O O O O O O O Hf O O O O Hf Hf O Hf Hf Hf O O Hf O Hf O O Hf Hf Hf O Hf O Hf Hf O Hf O O O O O O O O O O O O Hf O O Hf O O Hf Hf O O Nd Nd Nd O O O Nd O Nd O O O O O O Nd O Nd Nd O", "tags": "00111101010010011110101010000111100000111001111110000100010111100000100121211221211121122222111212121221122221222221121211111112212111122221121211111111111111111111", "positions_angstrom": [[3.792, 8.636, 7.501], [7.759, 6.128, 5.768], [9.877, 1.269, 9.363], [7.797, 9.242, 11.609], [10.45, 8.839, 8.8], [1.637, 10.264, 10.761], [2.529, 9.743, 5.572], [4.158, 4.973, 9.698], [0.84, 8.974, 7.375], [9.673, 7.405, 8.807], [9.82, 1.981, 7.903], [0.315, 0.647, 5.883], [0.974, 8.918, 10.093], [5.934, 2.507, 5.477], [5.158, 8.145, 8.242], [7.542, 7.877, 12.507], [8.759, 6.826, 12.405], [3.178, 1.197, 8.903], [4.337, 3.611, 11.875], [5.305, 6.587, 7.86], [2.162, 10.415, 13.975], [7.894, 6.068, 7.379], [4.442, 3.432, 10.292], [7.062, 10.428, 5.431], [5.87, 2.86, 9.774], [6.581, 5.103, 5.319], [7.075, 1.338, 7.629], [5.059, 8.904, 5.194], [7.426, 7.683, 5.359], [4.999, 8.235, 9.811], [9.218, 6.143, 17.864], [5.226, 9.569, 11.971], [8.917, 3.929, 10.878], [0.003, 4.905, 5.906], [1.467, 10.311, 6.656], [2.9, 5.617, 5.701], [6.392, 8.9, 7.499], [5.436, 4.038, 5.785], [6.506, 0.406, 10.037], [3.565, 7.409, 11.962], [9.109, 2.376, 10.315], [0.161, 3.307, 5.753], [8.515, 2.015, 5.58], [7.7, 3.981, 11.899], [1.804, 10.223, 12.351], [10.202, 4.616, 11.739], [3.121, 2.642, 9.696], [9.905, 5.808, 12.929], [6.085, 1.472, 8.906], [7.073, 1.446, 6.011], [10.377, 5.223, 7.505], [4.625, 1.343, 8.209], [3.629, 8.592, 5.865], [8.768, 4.929, 9.589], [6.535, 8.962, 5.86], [9.963, 1.967, 6.283], [4.356, 5.309, 8.124], [1.922, 1.469, 14.397], [9.2, 5.596, 5.185], [6.605, 10.379, 11.589], [3.078, 0.041, 10.037], [4.929, 8.06, 11.431], [9.491, 10.186, 8.998], [1.372, 5.433, 5.233], [4.016, 4.548, 5.114], [2.956, 5.472, 7.326], [5.168, 4.098, 7.4], [2.117, 0.875, 7.73], [0.966, 9.564, 14.775], [3.246, 7.139, 5.293], [9.157, 5.873, 8.358], [0.742, 1.049, 10.246], [4.254, 7.41, 23.886], [10.175, 0.891, 17.784], [0.757, 10.224, 23.842], [6.091, 0.043, 19.695], [4.297, 9.107, 20.16], [0.756, 3.605, 22.352], [4.257, 8.856, 22.364], [7.847, 4.005, 16.246], [6.009, 5.02, 21.87], [2.327, 5.098, 19.786], [7.824, 6.345, 19.968], [2.638, 9.235, 18.084], [4.256, 3.604, 22.354], [0.761, 1.13, 19.998], [7.225, 7.527, 16.526], [6.008, 10.269, 21.88], [0.756, 4.97, 23.827], [7.754, 10.224, 23.841], [7.758, 4.971, 23.827], [2.507, 5.018, 21.871], [7.729, 3.814, 20.245], [4.391, 7.608, 16.275], [2.484, 10.443, 19.733], [7.754, 2.166, 23.882], [0.811, 6.603, 12.97], [7.754, 7.411, 23.885], [7.875, 1.108, 19.315], [6.005, 6.266, 23.457], [7.698, 7.765, 18.45], [4.254, 2.164, 23.885], [0.756, 8.858, 22.367], [0.797, 2.48, 18.458], [7.525, 2.387, 17.623], [2.507, 2.49, 22.069], [9.506, 7.743, 22.075], [7.756, 8.857, 22.365], [9.505, 10.27, 21.885], [6.19, 5.044, 19.833], [6.005, 7.743, 22.074], [2.506, 10.271, 21.882], [9.505, 6.265, 23.457], [9.504, 1.023, 23.466], [2.506, 6.266, 23.457], [0.8, 9.13, 20.161], [9.416, 5.052, 19.704], [0.756, 2.166, 23.881], [9.57, 10.39, 19.64], [6.006, 1.019, 23.463], [0.614, 6.203, 19.789], [9.791, 4.804, 16.323], [5.741, 6.55, 18.569], [5.703, 1.353, 17.967], [0.741, 3.741, 20.172], [2.538, 3.87, 18.149], [7.7, 9.172, 20.214], [9.505, 2.491, 22.071], [4.26, 10.222, 23.838], [4.957, 3.683, 15.255], [4.257, 4.97, 23.827], [7.209, 8.364, 14.0], [5.925, 3.853, 18.159], [4.295, 1.191, 20.115], [4.272, 8.054, 18.283], [9.507, 5.018, 21.869], [6.004, 2.491, 22.07], [7.755, 3.605, 22.352], [2.507, 7.744, 22.074], [4.259, 4.059, 20.193], [4.224, 2.545, 18.673], [2.506, 1.021, 23.464], [0.99, 6.036, 16.241], [0.756, 7.41, 23.886], [2.382, 7.445, 14.683], [2.661, 3.542, 15.329], [0.788, 7.679, 18.047], [6.75, 1.019, 12.707], [7.815, 1.169, 16.103], [2.595, 1.406, 18.163], [10.094, 0.87, 15.565], [9.319, 8.948, 18.209], [6.261, 3.113, 13.331], [6.207, 7.139, 11.883], [9.453, 3.559, 18.259], [2.943, 5.273, 13.943], [9.529, 5.105, 14.334], [3.013, 6.623, 18.798], [6.065, 9.207, 18.148], [6.017, 5.539, 16.307], [0.446, 3.071, 16.272], [6.031, 9.378, 15.528], [2.457, 5.43, 11.785], [3.53, 9.669, 14.397]]}, "structure_after_r2SCAN": {"cell_angstrom": [10.5, 10.5, 29.0], "elements": "O Si Si O Si Si O O O O O O O O Si Si O Si O O Si O Si O O O O O O O O O Si Si Si Si O Si O O O O O O O O O Si Si Si O O Si O Si Si Si O O Si O Si O O O O O O O O Si O O O O Hf O Hf Hf O O Hf O O Hf O O O O O O O O O Hf O O O O Hf Hf O Hf Hf Hf O O Hf O Hf O O Hf Hf Hf O Hf O Hf Hf O Hf O O O O O O O O O O O O Hf O O Hf O O Hf Hf O O Nd Nd Nd O O O Nd O Nd O O O O O O Nd O Nd Nd O", "tags": "00111101010010011110101010000111100000111001111110000100010111100000100121211221211121122222111212121221122221222221121211111112212111122221121211111111111111111111", "positions_angstrom": [[3.792, 8.636, 7.501], [7.759, 6.128, 5.768], [9.815, 1.21, 9.326], [7.818, 9.228, 11.237], [10.422, 8.813, 8.759], [1.597, 10.217, 10.676], [2.529, 9.743, 5.572], [4.183, 4.969, 9.701], [0.84, 8.974, 7.375], [9.671, 7.376, 8.806], [9.82, 1.981, 7.903], [0.315, 0.647, 5.883], [0.965, 8.875, 10.011], [5.934, 2.507, 5.477], [5.158, 8.145, 8.242], [7.788, 8.065, 12.402], [8.876, 6.969, 11.94], [3.182, 1.203, 8.895], [4.354, 3.566, 11.856], [5.305, 6.587, 7.86], [1.956, 10.453, 13.833], [7.894, 6.068, 7.379], [4.479, 3.409, 10.274], [7.062, 10.428, 5.431], [5.897, 2.898, 9.706], [6.581, 5.103, 5.319], [7.075, 1.338, 7.629], [5.059, 8.904, 5.194], [7.426, 7.683, 5.359], [5.142, 8.231, 9.85], [8.726, 6.104, 17.163], [5.341, 9.687, 12.031], [8.704, 3.802, 10.767], [0.003, 4.905, 5.906], [1.467, 10.311, 6.656], [2.9, 5.617, 5.701], [6.392, 8.9, 7.499], [5.436, 4.038, 5.785], [6.438, 0.434, 9.988], [3.648, 7.487, 11.933], [8.936, 2.24, 10.242], [0.161, 3.307, 5.753], [8.515, 2.015, 5.58], [7.52, 3.859, 11.814], [1.741, 10.036, 12.239], [10.085, 4.468, 11.455], [3.135, 2.648, 9.685], [9.856, 5.777, 12.453], [6.078, 1.492, 8.876], [7.073, 1.446, 6.011], [10.377, 5.223, 7.505], [4.625, 1.343, 8.209], [3.629, 8.592, 5.865], [8.63, 4.838, 9.476], [6.535, 8.962, 5.86], [9.963, 1.967, 6.283], [4.356, 5.309, 8.124], [1.468, 1.484, 14.002], [9.2, 5.596, 5.185], [6.734, 10.437, 11.495], [3.054, 0.035, 10.013], [5.034, 8.157, 11.491], [9.451, 10.142, 8.92], [1.372, 5.433, 5.233], [4.016, 4.548, 5.114], [2.956, 5.472, 7.326], [5.168, 4.098, 7.4], [2.117, 0.875, 7.73], [0.75, 9.542, 14.55], [3.246, 7.139, 5.293], [9.157, 5.873, 8.358], [0.677, 1.006, 10.22], [3.731, 7.271, 23.098], [9.452, 0.858, 16.999], [0.234, 10.086, 23.053], [5.575, -0.071, 18.926], [3.806, 8.994, 19.396], [0.233, 3.466, 21.563], [3.734, 8.717, 21.576], [7.277, 3.979, 15.392], [5.485, 4.881, 21.082], [1.825, 4.933, 18.988], [7.29, 6.228, 19.203], [2.096, 9.088, 17.331], [3.732, 3.465, 21.565], [0.208, 0.965, 19.161], [6.655, 7.288, 15.718], [5.485, 10.131, 21.092], [0.232, 4.831, 23.038], [7.231, 10.085, 23.053], [7.235, 4.832, 23.038], [1.983, 4.88, 21.082], [7.224, 3.695, 19.491], [3.936, 7.477, 15.624], [1.958, 10.349, 18.928], [7.23, 2.027, 23.094], [0.854, 6.391, 12.599], [7.23, 7.272, 23.097], [7.363, 1.002, 18.646], [5.482, 6.127, 22.668], [7.192, 7.588, 17.625], [3.731, 2.025, 23.096], [0.233, 8.719, 21.578], [0.224, 2.341, 17.658], [7.067, 2.301, 16.956], [1.984, 2.351, 21.281], [8.983, 7.604, 21.287], [7.233, 8.718, 21.577], [8.982, 10.131, 21.097], [5.68, 4.922, 19.069], [5.482, 7.604, 21.285], [1.982, 10.132, 21.094], [8.982, 6.126, 22.668], [8.981, 0.884, 22.677], [1.982, 6.127, 22.668], [0.264, 8.989, 19.392], [8.899, 4.962, 18.971], [0.233, 2.027, 23.093], [9.011, 10.233, 18.847], [5.482, 0.88, 22.675], [0.115, 6.047, 19.079], [9.282, 4.763, 15.668], [5.204, 6.427, 17.811], [5.297, 1.213, 17.261], [0.229, 3.58, 19.372], [2.003, 3.764, 17.306], [7.183, 9.022, 19.418], [8.982, 2.352, 21.283], [3.737, 10.083, 23.05], [4.283, 3.081, 15.262], [3.734, 4.831, 23.039], [7.896, 8.881, 13.796], [5.551, 3.747, 17.437], [3.749, 1.066, 19.226], [3.765, 7.952, 17.581], [8.984, 4.88, 21.081], [5.481, 2.352, 21.282], [7.231, 3.466, 21.564], [1.983, 7.606, 21.286], [3.738, 3.886, 19.353], [3.753, 2.42, 17.728], [1.983, 0.882, 22.676], [0.579, 5.901, 15.674], [0.233, 7.272, 23.097], [2.118, 7.518, 14.31], [2.09, 3.569, 14.954], [0.264, 7.546, 17.415], [7.133, 0.97, 12.639], [7.192, 1.178, 15.312], [2.032, 1.304, 17.348], [9.542, 0.665, 14.771], [8.788, 8.829, 17.386], [6.206, 2.838, 13.427], [6.281, 7.348, 12.221], [8.881, 3.502, 17.515], [3.176, 5.389, 13.891], [9.209, 5.191, 13.785], [2.51, 6.504, 18.084], [5.583, 9.101, 17.333], [5.211, 5.421, 15.598], [-0.176, 2.96, 15.549], [5.754, 9.321, 14.845], [2.745, 5.443, 11.729], [3.374, 9.838, 14.281]]}, "notes_on_the_results": {"known_limit": "Where our DFT code holds a lanthanide's 4f shell in the core, it uses pslibrary's PAW files with an added f projector. That projector was set by agreement with VASP, so a repeat in VASP isn't wholly independent. "}, "run_times": ["melt and quench of 2 cells with the learned potential PET-MAD, 64 runs (164 atoms): 2,869 to 5,592 s each on 4 vCPUs (AMD EPYC, Intel Xeon).", "r²SCAN relaxation in our DFT code, 127 runs (164 atoms): 146 to 1,504 s each on 16 vCPUs (AMD EPYC, Intel Xeon).", "HSE06 single point in our DFT code, 4 runs (164 atoms): 504 to 680 s each on 16 vCPUs (AMD EPYC, Intel Xeon)."]}